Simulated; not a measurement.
{"material": "amorphous SiO₂/largely crystalline HfO₂ with an oxide layer of 75% Mo and 25% Pb", "family": "dipole layers between amorphous silica and largely crystalline hafnia", "design": {"dopant": "Mo", "codopant": "Pb", "share": 25}, "added_cations_1e14_per_cm2": {"Mo": 5.44, "Pb": 1.81}, "method": "Learned potentials made this structure. NEP89 quenched the two films, and PET-MAD relaxed them, and then, with every mass set to 25 u, melted the middle of the stack at 5000 K, held it at 3200 K for 4.5 ps, cooled it to 1400 K in 9 ps and then to 100 K, and relaxed it. r²SCAN at 500 eV (PAW, Γ point, dipole correction) then relaxed it for up to 12 steps, towards 0.12 eV/Å. Atoms tagged 0 stayed where the potentials put them, and those tagged 2 moved as one body. The undoped stacks' and crystalline oxides' values were calculated beforehand in the DFT code, with the same PAW files. A threshold shift is the vacuum step of a blank, which is the same stack with a layer of HfO₂, less this stack's.", "check_against_measurements": "This method missed its check: for six elements, differences between mean shifts were 0.32 V off, where 0.25 was allowed and predicting no change gives 0.44. That supports a large change's direction, and not its size. The other quantities are unchecked. No measured shift was compared for Mo. No measured shift was compared for Pb.", "limits": "There is no silicon channel, gate metal or fixed charge, and the layer was put at the interface by hand. The potentials have no explicit long-range electrostatics. PET-MAD's energies favour large dipoles more than r²SCAN's do, so it probably exaggerates differences between layers. The slab's free faces can set its gap. The melt's height is fixed by an assumed volume for each oxide, which the added thickness mostly repeats.", "note": "This is one small glass. Its step scatters from glass to glass by 0.6 to 1.2 V, depending on the layer, so only the mean of many is a prediction. A state's shares are as the DFT code divides it among the atoms, and another division would give other shares.", "zero_of_the_shifts": "The blank only adds HfO₂ to HfO₂, which should shift nothing, yet its vacuum step lies 0.26 ± 0.05 V from that of the stack with no layer, for an unknown cause. So the zero of these shifts is unsure by about that much, and those from the blank were mostly more negative than the measured ones.", "threshold_shift_of_all_cells_V": {"mean": -0.467, "standard_error": 0.072, "cells": 124, "mean_from_the_stack_with_no_layer": -0.209}, "r2SCAN": {"vacuum_step_hafnia_less_silica_eV": -0.891, "slab_gap_eV": 2.265, "highest_filled_state_shares": {"O": 0.83, "Si": 0.04, "Hf": 0.0, "Mo": 0.0, "Pb": 0.13}, "lowest_empty_state_shares": {"O": 0.37, "Si": 0.01, "Hf": 0.03, "Mo": 0.59, "Pb": 0.0}, "threshold_shift_V": -0.886, "largest_force_left_eV_per_angstrom": 0.566, "dopants": {"Mo": {"effective_coordination_number": 4.39, "oxygen_bond_angstrom": 1.82, "share_of_its_oxygens_on_Si": 0.19, "share_of_its_oxygens_on_Hf": 0.56}, "Pb": {"effective_coordination_number": 2.52, "oxygen_bond_angstrom": 2.269, "share_of_its_oxygens_on_Si": 0.5, "share_of_its_oxygens_on_Hf": 0.17}}, "Si_O_Si_bridges": 44, "oxygens_on_one_Si": 8, "O_O_bonds": 0}, "structure_from_the_learned_potentials": {"cell_angstrom": [10.5, 10.5, 31.0], "elements": "O O Si O Si Si Si O O O O Si O O O O O O O Si O Si O Si O Si Si O O Si O Si O O O O O Si O O Si O Si Si O O Si O O O O Si Si O O O Si O Si O O O O O O O O Si O Si Si O O O O O Hf O O Hf Hf Hf O O Hf O O O O O Hf O O Hf Hf Hf Hf O O O O O Hf O Hf O O O Hf O O O O O O O Hf Hf Hf Hf Hf O Hf Hf O O O O O O Hf O O Hf O O O Hf O O Hf O O O O O O O O O Mo O O O O Pb O O Pb Mo Mo O Mo O O Mo O O O O O Mo", "tags": "1010111001001001011010101001001001000011101110100000010011100111011000101121211111112112222112121211112112212112222211111121211111112111122111111111111111111111111111111111", "positions_angstrom": [[4.026, 1.326, 9.963], [4.858, 1.587, 7.668], [4.923, 6.786, 9.52], [4.294, 5.002, 6.747], [9.405, 3.558, 12.507], [3.357, 2.389, 12.507], [3.18, 5.353, 11.681], [9.667, 4.363, 6.151], [8.791, 8.791, 8.294], [0.288, 2.796, 13.003], [9.619, 6.216, 7.814], [8.195, 3.984, 6.772], [3.966, 5.814, 10.347], [8.882, 0.385, 5.2], [7.023, 5.058, 6.416], [8.991, 1.1, 9.484], [2.601, 3.229, 5.935], [2.455, 1.104, 12.22], [6.64, 2.278, 10.074], [2.325, 1.642, 6.036], [9.756, 5.121, 12.551], [7.65, 1.052, 6.046], [7.955, 8.623, 11.623], [9.894, 7.629, 8.551], [4.951, 2.082, 12.206], [5.708, 5.776, 7.004], [1.197, 8.036, 6.275], [1.701, 5.999, 11.809], [0.794, 8.129, 7.872], [0.125, 5.529, 6.721], [3.044, 3.746, 11.636], [8.999, 10.402, 8.3], [2.305, 1.253, 7.639], [2.84, 2.836, 14.02], [0.942, 1.291, 5.293], [7.701, 0.554, 7.598], [5.988, 5.991, 8.591], [3.509, 1.893, 8.546], [5.805, 7.879, 10.282], [10.292, 9.816, 11.139], [1.262, 2.587, 14.307], [0.524, 9.231, 5.422], [6.367, 8.852, 11.439], [5.052, 7.051, 13.519], [10.221, 7.641, 12.678], [8.339, 3.732, 8.369], [0.455, 6.203, 12.874], [3.242, 3.494, 8.555], [4.696, 9.592, 7.112], [5.389, 7.23, 6.342], [7.774, 2.646, 5.993], [4.857, 0.524, 6.411], [4.173, 8.086, 7.02], [9.012, 3.168, 10.957], [3.883, 7.493, 8.513], [3.593, 0.827, 5.427], [8.203, 2.58, 9.649], [7.87, 7.854, 19.338], [9.581, 8.424, 11.413], [1.544, 5.079, 7.381], [6.196, 0.616, 5.512], [8.238, 3.065, 13.524], [7.369, 2.329, 17.14], [9.87, 7.413, 10.138], [0.556, 6.672, 5.654], [6.043, 10.401, 11.069], [2.076, 2.725, 19.213], [10.387, 0.167, 5.78], [2.803, 8.039, 6.159], [2.924, 4.26, 7.15], [5.464, 1.393, 10.822], [10.269, 0.291, 7.39], [5.031, 2.689, 22.561], [8.49, 0.842, 22.984], [6.085, 4.445, 23.976], [1.787, 9.074, 15.469], [1.81, 6.191, 24.953], [5.028, 6.198, 22.531], [4.609, 10.067, 15.705], [1.493, 6.206, 21.272], [9.096, 7.95, 20.977], [3.748, 4.402, 19.219], [7.34, 9.832, 17.901], [3.064, 7.91, 21.269], [9.495, 0.942, 24.731], [7.531, 2.576, 21.349], [0.145, 1.743, 17.485], [6.084, 0.944, 23.984], [8.281, 2.692, 25.078], [3.14, 7.943, 24.915], [6.973, 6.197, 23.358], [5.802, 0.654, 19.863], [4.083, 7.508, 14.751], [1.81, 9.688, 24.957], [4.083, 7.944, 23.086], [6.974, 2.693, 23.359], [1.548, 2.72, 21.236], [8.279, 6.187, 25.074], [7.576, 6.183, 21.389], [10.005, 9.717, 20.384], [0.571, 7.958, 21.79], [8.479, 8.031, 22.958], [9.497, 4.443, 24.718], [8.657, 1.108, 15.374], [6.702, 2.709, 19.385], [3.136, 0.94, 24.904], [0.059, 2.684, 24.015], [10.266, 9.771, 17.013], [6.974, 9.694, 23.362], [8.488, 4.405, 22.98], [2.569, 6.167, 23.102], [8.279, 9.688, 25.084], [0.058, 6.19, 24.018], [0.058, 9.688, 24.026], [6.083, 7.944, 23.985], [0.77, 4.438, 25.791], [4.081, 4.438, 23.059], [4.077, 0.95, 23.053], [3.75, 0.782, 19.098], [9.14, 4.461, 21.023], [6.612, 6.043, 19.533], [0.635, 4.458, 21.833], [9.496, 7.943, 24.727], [3.594, 7.818, 19.291], [3.138, 4.444, 24.903], [3.2, 1.039, 21.047], [0.668, 0.943, 21.791], [2.568, 9.73, 23.081], [7.966, 4.357, 19.383], [8.308, 1.303, 19.261], [8.807, 0.796, 17.406], [5.038, 9.696, 22.534], [0.77, 0.943, 25.8], [9.189, 0.993, 21.054], [5.568, 7.991, 20.121], [6.848, 4.25, 15.392], [10.083, 2.729, 20.497], [1.809, 2.69, 24.951], [0.769, 7.937, 25.798], [7.5, 9.698, 21.15], [1.514, 9.666, 21.244], [3.095, 4.342, 21.152], [8.838, 6.288, 15.674], [2.566, 2.669, 23.091], [6.424, 6.476, 14.142], [6.195, 7.76, 16.38], [2.591, 0.659, 17.257], [2.378, 9.608, 19.444], [5.475, 8.394, 12.722], [3.139, 7.907, 17.257], [1.157, 3.374, 17.5], [5.61, 4.329, 20.14], [0.844, 3.459, 15.617], [10.008, 6.207, 20.415], [4.704, 6.149, 18.715], [0.773, 6.873, 16.27], [4.689, 2.565, 18.652], [6.96, 5.672, 17.546], [0.965, 1.039, 10.652], [6.548, 9.452, 19.451], [7.413, 2.419, 15.149], [2.283, 6.191, 19.44], [7.166, 5.99, 15.825], [0.967, 1.044, 14.813], [4.769, 9.504, 18.398], [4.547, 8.476, 16.24], [2.747, 4.224, 17.328], [6.044, 1.608, 14.683], [4.207, 5.884, 12.824], [1.053, 6.05, 14.34], [0.108, 4.571, 18.047], [1.255, 10.491, 16.273]]}, "structure_after_r2SCAN": {"cell_angstrom": [10.5, 10.5, 31.0], "elements": "O O Si O Si Si Si O O O O Si O O O O O O O Si O Si O Si O Si Si O O Si O Si O O O O O Si O O Si O Si Si O O Si O O O O Si Si O O O Si O Si O O O O O O O O Si O Si Si O O O O O Hf O O Hf Hf Hf O O Hf O O O O O Hf O O Hf Hf Hf Hf O O O O O Hf O Hf O O O Hf O O O O O O O Hf Hf Hf Hf Hf O Hf Hf O O O O O O Hf O O Hf O O O Hf O O Hf O O O O O O O O O Mo O O O O Pb O O Pb Mo Mo O Mo O O Mo O O O O O Mo", "tags": "1010111001001001011010101001001001000011101110100000010011100111011000101121211111112112222112121211112112212112222211111121211111112111122111111111111111111111111111111111", "positions_angstrom": [[4.034, 1.355, 9.973], [4.858, 1.587, 7.668], [4.988, 6.871, 9.514], [4.294, 5.002, 6.747], [9.417, 3.694, 12.521], [3.376, 2.474, 12.52], [3.259, 5.454, 11.773], [9.667, 4.363, 6.151], [8.791, 8.791, 8.294], [0.276, 2.913, 13.056], [9.619, 6.216, 7.814], [8.195, 3.984, 6.772], [4.113, 5.992, 10.512], [8.882, 0.385, 5.2], [7.023, 5.058, 6.416], [8.98, 1.129, 9.482], [2.601, 3.229, 5.935], [2.442, 1.22, 12.204], [6.644, 2.316, 10.1], [2.325, 1.642, 6.036], [9.813, 5.251, 12.52], [7.65, 1.052, 6.046], [8.074, 8.771, 11.511], [9.894, 7.629, 8.551], [4.96, 2.102, 12.24], [5.708, 5.776, 7.004], [1.197, 8.036, 6.275], [1.777, 6.096, 11.87], [0.794, 8.129, 7.872], [0.125, 5.529, 6.721], [3.135, 3.849, 11.648], [8.999, 10.402, 8.3], [2.305, 1.253, 7.639], [2.854, 2.937, 14.019], [0.942, 1.291, 5.293], [7.701, 0.554, 7.598], [5.988, 5.991, 8.591], [3.509, 1.893, 8.546], [5.925, 8.028, 10.107], [10.451, 9.829, 10.894], [1.28, 2.735, 14.348], [0.524, 9.231, 5.422], [6.476, 8.897, 11.348], [5.092, 7.122, 13.588], [10.312, 7.792, 12.635], [8.339, 3.732, 8.369], [0.5, 6.338, 12.884], [3.242, 3.494, 8.555], [4.696, 9.592, 7.112], [5.389, 7.23, 6.342], [7.774, 2.646, 5.993], [4.857, 0.524, 6.411], [4.173, 8.086, 7.02], [9.023, 3.213, 10.984], [3.883, 7.493, 8.513], [3.593, 0.827, 5.427], [8.207, 2.609, 9.67], [7.985, 8.131, 19.454], [9.686, 8.502, 11.326], [1.544, 5.079, 7.381], [6.196, 0.616, 5.512], [8.216, 3.301, 13.54], [7.402, 2.62, 17.298], [9.906, 7.393, 10.13], [0.556, 6.672, 5.654], [6.05, 10.445, 11.114], [1.969, 3.116, 19.302], [10.387, 0.167, 5.78], [2.803, 8.039, 6.159], [2.924, 4.26, 7.15], [5.465, 1.43, 10.846], [10.269, 0.291, 7.39], [5.099, 2.793, 22.646], [8.555, 0.98, 23.076], [6.15, 4.553, 24.064], [2.003, 9.36, 15.731], [1.875, 6.299, 25.041], [5.105, 6.301, 22.613], [4.614, 10.42, 15.961], [1.575, 6.322, 21.359], [9.209, 8.091, 21.103], [3.763, 4.512, 19.278], [7.36, 10.011, 17.911], [3.163, 8.001, 21.336], [9.56, 1.05, 24.818], [7.59, 2.715, 21.428], [0.105, 2.009, 17.504], [6.148, 1.052, 24.071], [8.346, 2.8, 25.165], [3.205, 8.051, 25.002], [7.038, 6.305, 23.446], [5.898, 0.765, 19.963], [4.097, 7.954, 14.584], [1.875, 9.796, 25.044], [4.15, 8.048, 23.175], [7.038, 2.801, 23.446], [1.578, 2.87, 21.337], [8.344, 6.294, 25.161], [7.646, 6.314, 21.454], [10.12, 9.833, 20.475], [0.669, 8.083, 21.901], [8.546, 8.123, 23.055], [9.562, 4.551, 24.806], [8.484, 1.361, 15.418], [6.733, 2.813, 19.479], [3.201, 1.048, 24.992], [0.124, 2.792, 24.102], [10.269, 10.02, 17.072], [7.038, 9.802, 23.449], [8.542, 4.532, 23.064], [2.642, 6.279, 23.192], [8.344, 9.796, 25.171], [0.123, 6.298, 24.105], [0.122, 9.796, 24.114], [6.148, 8.052, 24.072], [0.835, 4.546, 25.878], [4.147, 4.543, 23.152], [4.141, 1.058, 23.15], [3.898, 0.82, 19.208], [9.185, 4.591, 21.104], [6.667, 6.136, 19.626], [0.671, 4.595, 21.947], [9.56, 8.051, 24.814], [3.714, 7.892, 19.355], [3.203, 4.552, 24.99], [3.241, 1.153, 21.103], [0.73, 1.066, 21.871], [2.636, 9.84, 23.163], [8.003, 4.497, 19.437], [8.371, 1.402, 19.336], [8.776, 1.016, 17.439], [5.103, 9.804, 22.624], [0.835, 1.051, 25.888], [9.246, 1.092, 21.143], [5.675, 8.067, 20.198], [7.829, 4.743, 15.69], [10.113, 2.858, 20.608], [1.874, 2.797, 25.039], [0.834, 8.045, 25.886], [7.597, 9.84, 21.277], [1.611, 9.799, 21.312], [3.158, 4.464, 21.25], [8.879, 7.37, 15.622], [2.633, 2.777, 23.178], [6.332, 6.468, 14.391], [6.119, 8.067, 16.324], [2.547, 0.965, 17.493], [2.496, 9.684, 19.507], [5.7, 8.247, 12.608], [3.274, 7.967, 17.312], [1.164, 3.632, 17.541], [5.652, 4.44, 20.202], [0.897, 3.647, 15.629], [10.084, 6.338, 20.503], [4.804, 6.213, 18.73], [0.85, 7.095, 16.32], [4.688, 2.66, 18.766], [7.334, 6.332, 17.688], [0.934, 1.234, 10.658], [6.669, 9.539, 19.497], [7.506, 2.885, 15.299], [2.373, 6.294, 19.517], [7.418, 6.523, 15.944], [0.998, 1.209, 14.907], [4.888, 9.58, 18.508], [4.476, 8.757, 16.196], [2.77, 4.426, 17.35], [5.923, 2.548, 14.937], [4.203, 5.924, 13.009], [1.018, 6.225, 14.384], [0.094, 4.883, 17.927], [1.287, 10.763, 16.444]]}, "run_times": ["melt and quench of 2 cells with the learned potential PET-MAD, 64 runs (172 atoms): 2,298 to 9,386 s each on 4 vCPUs (AMD EPYC, Intel Xeon).", "r²SCAN relaxation, 128 runs (172 atoms): 112 to 1,208 s each on 16 vCPUs (AMD EPYC, Intel Xeon).", "HSE06 single point, 4 runs (172 atoms): 526 to 946 s each on 16 vCPUs (AMD EPYC, Intel Xeon)."]}